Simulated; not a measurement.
{"material": "amorphous BaO on SiGe", "family": "amorphous insulators on silicon, germanium and other cubic channels", "design": {"channel": "SiGe", "host": "Ba", "guest": null, "share": 0.1, "nitrogen": 0}, "what": "one periodic stack of amorphous BaO and SiGe(001), with two interfaces", "formula": "Ba51Ge44O67Si44", "method": "A stack is periodic, with two abrupt interfaces on SiGe(001), and has no native oxide, interlayer, hydrogen or fixed charge. The insulator has just enough extra anions to take the electrons of the faces' cut bonds. The channel is an unstrained, ordered cell of eight atoms, and not a random alloy. The insulator was melted and quenched between the faces by the learned potential PET-MAD, with every mass set to 25 u, under restraints that keep the channel whole, its back bonds free of anions, the anions apart and the film unpolarised. Then r²SCAN relaxed it for up to about eight steps at one k-point, with the channel's inner planes held, and lined up the two sides by the potentials at their atoms. The insulator's edges are medians over 6 cells of the glass alone, which PET-MAD quenched and r²SCAN relaxed. They are from PBE0 with 1/ε∞ of exact exchange, in one snapshot of PET-MAD's zero-point and 300 K vibrations. The channel's edges are HSE06's at r²SCAN's lattice, with the valence edge raised as spin–orbit coupling raises r²SCAN's. The code is our DFT code, but for the channel's lattice and spin–orbit shift and the glass's ε∞, which are VASP's.", "check_against_measurements": {"summary": "This method failed its check, against internal photoemission from one group on 12 channels and photoemission from seven groups on silicon. Between channels, a change in the insulator's conduction edge over the channel's valence edge was 0.68 eV off (root mean square), where 0.5 was allowed and predicting no change gives 0.70. A change of insulator was 0.69 eV off for electrons, against 0.64, and 0.87 for holes, against 0.92. Without silica, both were about twice as far off as predicting no change. Against internal photoemission, the conduction edges of insulators other than silica lay 0.5 eV too low on silicon, on average, and 0.5 eV too high on germanium. Barriers for holes were 0.7 eV too high on average, and Al₂O₃'s and HfO₂'s on silicon 0.9 to 2.3 eV too high. Nine of the alloy channels weren't compared, SiGe among them. The channel's gap, which the barrier for electrons subtracts, is unchecked, as are the density, the permittivity and the bonds.", "properties": {}}, "caveats": ["The potential feels no long-range field, and it sets where the ions near the interface end up, and so the interface's dipole. Melting eight pairs again in r²SCAN moved their mean barriers by up to 0.7 eV, and the standard errors leave that out.", "A stack has a gap if r²SCAN gives it over 0.3 eV at its one k-point. The others are averaged in, and the mean is unsound if they are the majority.", "By our own rule, a cell is partly crystallised if its cations' strongest Bragg peak is over half a perfect crystal's. Glassy ones have 0.15 to 0.4 of it, and some lie between.", "The hybrid's gaps of these glasses can miss those of real films by about 2 eV either way. Silica's is 9.9 eV against a measured 8.9 (Afanas'ev and Stesmans, 2000)."], "this_stack": {"electron_barrier_ev": 0.871, "hole_barrier_ev": 1.945, "r2scan_gap_at_one_k_point_ev": 1.138}, "mean_of_all_stacks": {"electron_barrier_ev": 0.927, "hole_barrier_ev": 1.889, "percent_with_a_gap": 80.0}, "partly_crystallised": false, "strongest_bragg_peak_of_the_cations": 0.396, "mean_atom_of_the_channel_faces": {"bonds_to_insulator_anions": 2.0, "bonds_to_insulator_cations": 0.0, "bonds_along_the_face": 0.0, "share_with_under_four_bonds": 0.0}, "largest_force_left_ev_angstrom": 0.037, "quench_ps": 13.8, "structure_from_learned_potential": {"lattice_angstrom": [[11.106, 0.0, 0.0], [0.0, 11.106, 0.0], [0.0, 0.0, 38.971]], "sites_fractional": [["Si", 0.0276, 0.0154, 0.3565], ["Ge", 0.2366, 0.2417, 0.3538], ["Si", 0.9808, 0.476, 0.3563], ["Ge", 0.2667, 0.766, 0.3535], ["Si", 0.4847, 0.979, 0.3579], ["Ge", 0.764, 0.2666, 0.3576], ["Si", 0.5269, 0.5125, 0.358], ["Ge", 0.737, 0.7354, 0.3552], ["Si", 0.1161, 0.3752, 0.3194], ["Ge", 0.3867, 0.1252, 0.3219], ["Si", 0.1223, 0.8763, 0.3196], ["Ge", 0.3842, 0.6173, 0.3218], ["Si", 0.6238, 0.3754, 0.321], ["Ge", 0.8802, 0.1213, 0.3228], ["Si", 0.6199, 0.8755, 0.3211], ["Ge", 0.8828, 0.6221, 0.3211], ["Si", 0.9995, 0.2463, 0.2849], ["Ge", 0.2506, 0.0039, 0.2853], ["Si", 0.0028, 0.7491, 0.2852], ["Ge", 0.2469, 0.5009, 0.2858], ["Si", 0.5049, 0.2505, 0.2855], ["Ge", 0.7474, 0.0012, 0.2863], ["Si", 0.5022, 0.748, 0.2853], ["Ge", 0.7481, 0.5017, 0.2851], ["Si", 0.1223, 0.125, 0.2494], ["Ge", 0.3778, 0.375, 0.2494], ["Si", 0.1223, 0.625, 0.2494], ["Ge", 0.3778, 0.875, 0.2494], ["Si", 0.6223, 0.125, 0.2494], ["Ge", 0.8778, 0.375, 0.2494], ["Si", 0.6223, 0.625, 0.2494], ["Ge", 0.8778, 0.875, 0.2494], ["Si", 0.0027, 0.0, 0.2137], ["Ge", 0.2472, 0.25, 0.2137], ["Si", 0.0027, 0.5, 0.2137], ["Ge", 0.2472, 0.75, 0.2137], ["Si", 0.5027, 0.0, 0.2137], ["Ge", 0.7472, 0.25, 0.2137], ["Si", 0.5027, 0.5, 0.2137], ["Ge", 0.7472, 0.75, 0.2137], ["Si", 0.1223, 0.375, 0.1781], ["Ge", 0.3778, 0.125, 0.1781], ["Si", 0.1223, 0.875, 0.1781], ["Ge", 0.3778, 0.625, 0.1781], ["Si", 0.6223, 0.375, 0.1781], ["Ge", 0.8778, 0.125, 0.1781], ["Si", 0.6223, 0.875, 0.1781], ["Ge", 0.8778, 0.625, 0.1781], ["Si", 0.0027, 0.25, 0.1425], ["Ge", 0.2472, 0.0, 0.1425], ["Si", 0.0027, 0.75, 0.1425], ["Ge", 0.2472, 0.5, 0.1425], ["Si", 0.5027, 0.25, 0.1425], ["Ge", 0.7472, 0.0, 0.1425], ["Si", 0.5027, 0.75, 0.1425], ["Ge", 0.7472, 0.5, 0.1425], ["Si", 0.1223, 0.125, 0.1069], ["Ge", 0.3778, 0.375, 0.1069], ["Si", 0.1223, 0.625, 0.1069], ["Ge", 0.3778, 0.875, 0.1069], ["Si", 0.6223, 0.125, 0.1069], ["Ge", 0.8778, 0.375, 0.1069], ["Si", 0.6223, 0.625, 0.1069], ["Ge", 0.8778, 0.875, 0.1069], ["Si", 0.0064, 0.9974, 0.0702], ["Ge", 0.2472, 0.2485, 0.07], ["Si", 0.0026, 0.4989, 0.0718], ["Ge", 0.2484, 0.7502, 0.0709], ["Si", 0.5034, 0.0004, 0.0716], ["Ge", 0.7473, 0.2481, 0.0707], ["Si", 0.5025, 0.502, 0.0702], ["Ge", 0.748, 0.7479, 0.0699], ["Si", 0.1168, 0.3734, 0.0354], ["Ge", 0.3809, 0.1233, 0.0352], ["Si", 0.1267, 0.8738, 0.0335], ["Ge", 0.3818, 0.6312, 0.0345], ["Si", 0.622, 0.3761, 0.0347], ["Ge", 0.8801, 0.1203, 0.0354], ["Si", 0.6212, 0.8762, 0.0355], ["Ge", 0.8824, 0.6218, 0.0352], ["Si", 0.9799, 0.2618, 0.0005], ["Ge", 0.2762, 0.9812, 0.9968], ["Si", 0.0198, 0.7301, 0.0003], ["Ge", 0.2261, 0.5225, 0.0021], ["Si", 0.5199, 0.2317, 0.0007], ["Ge", 0.7354, 0.0123, 0.9983], ["Si", 0.488, 0.7744, 0.9986], ["Ge", 0.7714, 0.4784, 0.9984], ["O", 0.1007, 0.2419, 0.7792], ["Ba", 0.3528, 0.8922, 0.435], ["Ba", 0.2604, 0.7424, 0.7879], ["Ba", 0.8191, 0.7014, 0.6823], ["Ba", 0.7893, 0.1555, 0.5121], ["O", 0.5556, 0.4307, 0.577], ["O", 0.4097, 0.0082, 0.7293], ["Ba", 0.181, 0.5956, 0.9076], ["Ba", 0.6969, 0.649, 0.7682], ["O", 0.5921, 0.2929, 0.6584], ["O", 0.1305, 0.1184, 0.364], ["Ba", 0.3228, 0.4222, 0.5882], ["Ba", 0.9602, 0.0837, 0.7597], ["O", 0.2025, 0.9527, 0.8141], ["Ba", 0.4036, 0.1848, 0.6792], ["Ba", 0.7595, 0.3594, 0.7015], ["Ba", 0.4916, 0.2424, 0.426], ["O", 0.6731, 0.0238, 0.5586], ["O", 0.3773, 0.8813, 0.3657], ["Ba", 0.8499, 0.2909, 0.9193], ["O", 0.4856, 0.6517, 0.7951], ["O", 0.5131, 0.9175, 0.8785], ["O", 0.6264, 0.1351, 0.9904], ["O", 0.2723, 0.4763, 0.9612], ["O", 0.1301, 0.8013, 0.4759], ["Ba", 0.0552, 0.9777, 0.5072], ["O", 0.3914, 0.8732, 0.9844], ["O", 0.8759, 0.3571, 0.9882], ["O", 0.9567, 0.7089, 0.6291], ["O", 0.9975, 0.2225, 0.4816], ["O", 0.8204, 0.4653, 0.7976], ["Ba", 0.2311, 0.0537, 0.5916], ["O", 0.7937, 0.7145, 0.5535], ["Ba", 0.713, 0.2697, 0.802], ["O", 0.0644, 0.653, 0.809], ["O", 0.3265, 0.7173, 0.6421], ["O", 0.7221, 0.2269, 0.3995], ["O", 0.9511, 0.0887, 0.8839], ["Ba", 0.2915, 0.9611, 0.8776], ["Ba", 0.6709, 0.8418, 0.5144], ["Ba", 0.8459, 0.8811, 0.5958], ["O", 0.0719, 0.5064, 0.4662], ["Ba", 0.485, 0.8416, 0.6068], ["Ba", 0.9083, 0.5638, 0.8503], ["Ba", 0.9661, 0.6346, 0.5103], ["O", 0.4596, 0.27, 0.9647], ["O", 0.6011, 0.5204, 0.7205], ["O", 0.697, 0.8266, 0.7268], ["Ba", 0.761, 0.9992, 0.4187], ["O", 0.4247, 0.0552, 0.6281], ["O", 0.9484, 0.7853, 0.9688], ["Ba", 0.3053, 0.6982, 0.5086], ["Ba", 0.759, 0.7403, 0.9358], ["O", 0.6261, 0.6188, 0.3661], ["O", 0.0399, 0.9315, 0.5695], ["O", 0.2898, 0.1943, 0.8787], ["Ba", 0.4259, 0.4744, 0.7588], ["O", 0.298, 0.3925, 0.6533], ["O", 0.0351, 0.5311, 0.3907], ["O", 0.7562, 0.9779, 0.9543], ["Ba", 0.499, 0.4984, 0.9467], ["Ba", 0.0102, 0.7429, 0.4206], ["Ba", 0.6141, 0.6339, 0.4359], ["Ba", 0.2306, 0.2611, 0.9395], ["Ba", 0.8944, 0.3957, 0.4423], ["O", 0.2824, 0.638, 0.7277], ["O", 0.2263, 0.731, 0.396], ["O", 0.6495, 0.2161, 0.8856], ["O", 0.6469, 0.6857, 0.6358], ["O", 0.2651, 0.2863, 0.3965], ["O", 0.4799, 0.2807, 0.7955], ["Ba", 0.5402, 0.7036, 0.8586], ["Ba", 0.1858, 0.3656, 0.5062], ["O", 0.7784, 0.1939, 0.7417], ["O", 0.7727, 0.7742, 0.3981], ["O", 0.3075, 0.0927, 0.4636], ["O", 0.5538, 0.7139, 0.9666], ["O", 0.1208, 0.6353, 0.9856], ["Ba", 0.5711, 0.4379, 0.5104], ["Ba", 0.4326, 0.0827, 0.5175], ["O", 0.0257, 0.201, 0.9656], ["O", 0.0236, 0.4086, 0.8879], ["O", 0.8783, 0.379, 0.3691], ["O", 0.5951, 0.2249, 0.487], ["Ba", 0.4603, 0.3259, 0.8605], ["O", 0.4979, 0.7831, 0.4719], ["Ba", 0.4254, 0.7985, 0.7017], ["O", 0.9398, 0.52, 0.7075], ["Ba", 0.0189, 0.9754, 0.937], ["O", 0.484, 0.4663, 0.395], ["O", 0.3094, 0.2224, 0.5559], ["O", 0.7376, 0.5104, 0.9552], ["Ba", 0.5013, 0.5138, 0.659], ["O", 0.2477, 0.0333, 0.9548], ["Ba", 0.0218, 0.4686, 0.7659], ["Ba", 0.7394, 0.0037, 0.8639], ["Ba", 0.148, 0.7329, 0.595], ["O", 0.9854, 0.9705, 0.394], ["Ba", 0.005, 0.8632, 0.8394], ["Ba", 0.6368, 0.01, 0.7531], ["O", 0.1676, 0.5583, 0.5496], ["O", 0.1194, 0.8094, 0.8911], ["O", 0.5294, 0.0228, 0.3951], ["O", 0.7652, 0.5421, 0.4761], ["Ba", 0.1597, 0.5649, 0.6769], ["Ba", 0.123, 0.1441, 0.4326], ["Ba", 0.0838, 0.2291, 0.8496], ["Ba", 0.5367, 0.0685, 0.9284], ["Ba", 0.2539, 0.5094, 0.4211], ["O", 0.4104, 0.5397, 0.8892], ["Ba", 0.7548, 0.5589, 0.5953], ["Ba", 0.577, 0.2013, 0.5992], ["O", 0.8293, 0.9578, 0.4811], ["Ba", 0.3073, 0.123, 0.7808], ["O", 0.3756, 0.4802, 0.4803], ["O", 0.7738, 0.7428, 0.8693], ["O", 0.3405, 0.8852, 0.5562], ["O", 0.8089, 0.0364, 0.8043]]}, "structure_after_r2scan": {"lattice_angstrom": [[11.106, 0.0, 0.0], [0.0, 11.106, 0.0], [0.0, 0.0, 38.971]], "sites_fractional": [["Si", 0.0277, 0.0155, 0.3565], ["Ge", 0.2368, 0.2391, 0.3538], ["Si", 0.9805, 0.4783, 0.3561], ["Ge", 0.2653, 0.7658, 0.3536], ["Si", 0.4827, 0.9778, 0.3569], ["Ge", 0.7672, 0.2676, 0.3565], ["Si", 0.5265, 0.5141, 0.3566], ["Ge", 0.7364, 0.7361, 0.3541], ["Si", 0.1175, 0.3747, 0.3201], ["Ge", 0.3858, 0.1256, 0.3214], ["Si", 0.1217, 0.8746, 0.3198], ["Ge", 0.3817, 0.6187, 0.3215], ["Si", 0.6242, 0.3739, 0.3208], ["Ge", 0.8812, 0.1217, 0.3224], ["Si", 0.6199, 0.8754, 0.3206], ["Ge", 0.8826, 0.6233, 0.3206], ["Si", 0.0006, 0.2474, 0.2847], ["Ge", 0.2495, 0.0028, 0.2852], ["Si", 0.0026, 0.7494, 0.2847], ["Ge", 0.2465, 0.4997, 0.2855], ["Si", 0.5045, 0.2505, 0.285], ["Ge", 0.7477, 0.0008, 0.2858], ["Si", 0.5013, 0.7481, 0.2849], ["Ge", 0.7479, 0.5012, 0.2849], ["Si", 0.1223, 0.125, 0.2494], ["Ge", 0.3778, 0.375, 0.2494], ["Si", 0.1223, 0.625, 0.2494], ["Ge", 0.3778, 0.875, 0.2494], ["Si", 0.6223, 0.125, 0.2494], ["Ge", 0.8778, 0.375, 0.2494], ["Si", 0.6223, 0.625, 0.2494], ["Ge", 0.8778, 0.875, 0.2494], ["Si", 0.0027, 0.0, 0.2137], ["Ge", 0.2472, 0.25, 0.2137], ["Si", 0.0027, 0.5, 0.2137], ["Ge", 0.2472, 0.75, 0.2137], ["Si", 0.5027, 0.0, 0.2137], ["Ge", 0.7472, 0.25, 0.2137], ["Si", 0.5027, 0.5, 0.2137], ["Ge", 0.7472, 0.75, 0.2137], ["Si", 0.1223, 0.375, 0.1781], ["Ge", 0.3778, 0.125, 0.1781], ["Si", 0.1223, 0.875, 0.1781], ["Ge", 0.3778, 0.625, 0.1781], ["Si", 0.6223, 0.375, 0.1781], ["Ge", 0.8778, 0.125, 0.1781], ["Si", 0.6223, 0.875, 0.1781], ["Ge", 0.8778, 0.625, 0.1781], ["Si", 0.0027, 0.25, 0.1425], ["Ge", 0.2472, 0.0, 0.1425], ["Si", 0.0027, 0.75, 0.1425], ["Ge", 0.2472, 0.5, 0.1425], ["Si", 0.5027, 0.25, 0.1425], ["Ge", 0.7472, 0.0, 0.1425], ["Si", 0.5027, 0.75, 0.1425], ["Ge", 0.7472, 0.5, 0.1425], ["Si", 0.1223, 0.125, 0.1069], ["Ge", 0.3778, 0.375, 0.1069], ["Si", 0.1223, 0.625, 0.1069], ["Ge", 0.3778, 0.875, 0.1069], ["Si", 0.6223, 0.125, 0.1069], ["Ge", 0.8778, 0.375, 0.1069], ["Si", 0.6223, 0.625, 0.1069], ["Ge", 0.8778, 0.875, 0.1069], ["Si", 0.0048, 0.9987, 0.0708], ["Ge", 0.2458, 0.2503, 0.0706], ["Si", 0.0005, 0.5002, 0.0718], ["Ge", 0.2473, 0.7513, 0.0712], ["Si", 0.5017, 0.0013, 0.072], ["Ge", 0.746, 0.2495, 0.0711], ["Si", 0.5006, 0.5035, 0.0707], ["Ge", 0.7473, 0.7491, 0.0706], ["Si", 0.116, 0.3742, 0.0355], ["Ge", 0.3788, 0.1253, 0.0361], ["Si", 0.1244, 0.8753, 0.0342], ["Ge", 0.3804, 0.632, 0.0346], ["Si", 0.6204, 0.3785, 0.0355], ["Ge", 0.8789, 0.1222, 0.0361], ["Si", 0.6203, 0.8769, 0.0363], ["Ge", 0.8801, 0.625, 0.0353], ["Si", 0.9762, 0.2647, 0.0011], ["Ge", 0.2733, 0.9825, 0.9981], ["Si", 0.0189, 0.7329, 0.0006], ["Ge", 0.2247, 0.5233, 0.0024], ["Si", 0.5184, 0.2341, 0.002], ["Ge", 0.7319, 0.0156, 0.9997], ["Si", 0.4866, 0.7769, 0.9994], ["Ge", 0.7682, 0.4809, 0.9992], ["O", 0.0851, 0.2695, 0.7801], ["Ba", 0.3408, 0.8963, 0.4346], ["Ba", 0.2446, 0.7578, 0.7881], ["Ba", 0.8186, 0.7252, 0.6798], ["Ba", 0.785, 0.1329, 0.5107], ["O", 0.5578, 0.438, 0.5677], ["O", 0.4018, 0.048, 0.7283], ["Ba", 0.1734, 0.6023, 0.9082], ["Ba", 0.6676, 0.6504, 0.7646], ["O", 0.5984, 0.3275, 0.6477], ["O", 0.1333, 0.115, 0.3642], ["Ba", 0.3345, 0.4288, 0.5882], ["Ba", 0.9508, 0.1054, 0.7613], ["O", 0.1822, 0.97, 0.8122], ["Ba", 0.4179, 0.2171, 0.6773], ["Ba", 0.7529, 0.3738, 0.6953], ["Ba", 0.4998, 0.2452, 0.421], ["O", 0.6684, 0.9988, 0.5585], ["O", 0.3759, 0.8808, 0.3654], ["Ba", 0.839, 0.2935, 0.9203], ["O", 0.4669, 0.6581, 0.7963], ["O", 0.5006, 0.9271, 0.878], ["O", 0.6262, 0.1396, 0.9917], ["O", 0.2688, 0.479, 0.9613], ["O", 0.1344, 0.7793, 0.4769], ["Ba", 0.0657, 0.9723, 0.505], ["O", 0.3906, 0.8772, 0.9858], ["O", 0.8721, 0.3599, 0.9893], ["O", 0.9958, 0.7432, 0.6377], ["O", 0.9782, 0.2147, 0.4825], ["O", 0.8026, 0.4838, 0.7967], ["Ba", 0.239, 0.0572, 0.5926], ["O", 0.82, 0.6967, 0.5547], ["Ba", 0.6878, 0.2929, 0.7905], ["O", 0.0489, 0.667, 0.808], ["O", 0.3407, 0.7265, 0.6402], ["O", 0.7255, 0.2264, 0.3984], ["O", 0.9408, 0.0928, 0.8829], ["Ba", 0.2794, 0.9725, 0.875], ["Ba", 0.6852, 0.8141, 0.5137], ["Ba", 0.8614, 0.8696, 0.5944], ["O", 0.0752, 0.4808, 0.4659], ["Ba", 0.5043, 0.8532, 0.606], ["Ba", 0.895, 0.5751, 0.8498], ["Ba", 0.9854, 0.6229, 0.5111], ["O", 0.4556, 0.272, 0.9664], ["O", 0.5775, 0.4873, 0.7263], ["O", 0.6377, 0.8231, 0.7199], ["Ba", 0.7566, 0.999, 0.419], ["O", 0.4322, 0.0642, 0.6298], ["O", 0.9508, 0.7868, 0.9682], ["Ba", 0.3177, 0.69, 0.5088], ["Ba", 0.7568, 0.7447, 0.9365], ["O", 0.6279, 0.6178, 0.3647], ["O", 0.0513, 0.9372, 0.5683], ["O", 0.2751, 0.203, 0.88], ["Ba", 0.3906, 0.4833, 0.7616], ["O", 0.3009, 0.411, 0.6536], ["O", 0.0318, 0.5354, 0.3907], ["O", 0.753, 0.9786, 0.9562], ["Ba", 0.4951, 0.501, 0.9477], ["Ba", 0.0048, 0.7459, 0.4208], ["Ba", 0.6066, 0.6437, 0.4338], ["Ba", 0.2266, 0.2627, 0.9414], ["Ba", 0.8855, 0.396, 0.4425], ["O", 0.2668, 0.6636, 0.7274], ["O", 0.2239, 0.7327, 0.3961], ["O", 0.6363, 0.2167, 0.8906], ["O", 0.6612, 0.6812, 0.6334], ["O", 0.2686, 0.2821, 0.3965], ["O", 0.458, 0.2939, 0.7977], ["Ba", 0.5317, 0.7119, 0.8591], ["Ba", 0.1931, 0.352, 0.5062], ["O", 0.7723, 0.1988, 0.7332], ["O", 0.7706, 0.7765, 0.3969], ["O", 0.2629, 0.0743, 0.4702], ["O", 0.5511, 0.7183, 0.967], ["O", 0.1202, 0.6372, 0.9868], ["Ba", 0.5708, 0.4204, 0.504], ["Ba", 0.433, 0.06, 0.5153], ["O", 0.0196, 0.2035, 0.9659], ["O", 0.0085, 0.4217, 0.8882], ["O", 0.8788, 0.3804, 0.3688], ["O", 0.5933, 0.201, 0.4816], ["Ba", 0.4533, 0.3297, 0.8627], ["O", 0.4931, 0.7952, 0.472], ["Ba", 0.403, 0.8361, 0.7], ["O", 0.9199, 0.5427, 0.7051], ["Ba", 0.0132, 0.9796, 0.9365], ["O", 0.483, 0.4694, 0.3939], ["O", 0.3386, 0.218, 0.5579], ["O", 0.7334, 0.5136, 0.9562], ["Ba", 0.4902, 0.5456, 0.6639], ["O", 0.2418, 0.034, 0.9565], ["Ba", 0.0027, 0.4902, 0.7647], ["Ba", 0.7213, 0.0219, 0.8616], ["Ba", 0.1676, 0.7426, 0.5937], ["O", 0.9835, 0.9728, 0.3942], ["Ba", 0.9886, 0.8761, 0.8407], ["Ba", 0.6273, 0.0205, 0.7479], ["O", 0.178, 0.5495, 0.5491], ["O", 0.1124, 0.8171, 0.8902], ["O", 0.5271, 0.0237, 0.3941], ["O", 0.7538, 0.5479, 0.473], ["Ba", 0.1464, 0.5905, 0.6758], ["Ba", 0.1069, 0.1576, 0.4325], ["Ba", 0.0715, 0.2445, 0.8503], ["Ba", 0.5267, 0.0614, 0.9313], ["Ba", 0.2501, 0.5086, 0.421], ["O", 0.4055, 0.545, 0.8903], ["Ba", 0.7399, 0.5354, 0.5935], ["Ba", 0.5684, 0.2029, 0.5935], ["O", 0.8326, 0.9389, 0.4797], ["Ba", 0.2914, 0.143, 0.78], ["O", 0.3732, 0.4765, 0.4786], ["O", 0.7665, 0.7577, 0.8698], ["O", 0.3455, 0.8837, 0.5588], ["O", 0.7825, 0.0633, 0.8007]]}, "definitions": "The barrier for holes is the channel's valence edge less the insulator's, and that for electrons is the insulator's conduction edge less the channel's. By our own rule, the glass's valence edge passes over one filled level for every 20 anions, which in oxides usually puts it 0.2 to 0.7 eV under the highest, and with nitrogen can put it further. Its conduction edge passes over up to as many empty levels that are spread over fewer than ten atoms.", "run_times": ["r²SCAN and HSE06 on the channel's crystal in our DFT code (8 atoms): 40 s on 16 vCPUs (AMD EPYC).", "melt, quench and vibrations of the glass with PET-MAD, 6 runs (88 atoms): 935 to 1,506 s each on 4 vCPUs (AMD EPYC).", "r²SCAN relaxation of the glass in our DFT code, 6 runs (88 atoms): 201 to 2,735 s each on 16 vCPUs (AMD EPYC, Intel Xeon).", "levels of the glass in our DFT code, once with HSE06 and twice with dielectric-dependent PBE0, 6 runs (88 atoms): 299 to 526 s each on 16 vCPUs (AMD EPYC, Intel Xeon).", "melt and quench of the insulator on the channel with PET-MAD, 10 runs (206 atoms): 515 to 1,121 s each on 16 vCPUs (AMD EPYC, Intel Xeon).", "r²SCAN relaxation of the stack in our DFT code, 10 runs (206 atoms): 243 to 669 s each on 16 vCPUs (AMD EPYC, Intel Xeon)."]}